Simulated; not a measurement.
{"formula": "Ti3Nb", "space_group": "Amm2", "property": "relaxed structure and formation energy", "method": {"name": "r²SCAN", "program": "dft", "known_error": "On alloys and other crystals with few anions or none in our tests, it missed measured formation enthalpies by 0.05 eV per atom and volumes by 1.5% on average. Its competing phases and elements may have used any of our builds. Put on one zero, their energies agreed within 0.13 meV per atom in nine of ten, but about one magnetic run in fifty ended in another state."}, "notes": ["DFT took every step of the relaxation. No distortion of lower symmetry was looked for, except any that an order of spins or orbitals brings, so the crystal may be unstable against one.", "The hull is built from a list of measured and predicted phases of these elements, in the same method. Most of those were relaxed by a learned potential and then loosely by DFT, which in a few left the potential's cell as it was.", "In our tests the cohesive energies of 22 transition metals missed by 0.4 eV per atom on average, and a compound carries its elements' errors in proportion.", "The states at the Fermi level are averaged over about 0.1 eV.", "A label such as Ti1 counts that element's sites, in the structure's order.", "The formation energy is relative to ω-Ti (lower in r²SCAN than its usual form) and bcc Nb."], "caution": "Some of these results are doubtful; see the notes after them.", "structure": {"cell": {"a": 8.927, "b": 3.269, "c": 4.806}, "sites": [["Ti", "2a", 0, 0, 0], ["Ti", "4c", 0.2474, 0, 0.4082], ["Nb", "2b", 0.5, 0, 0.9682]], "relaxed_in": "r²SCAN", "before_relaxation": {"source": "a calculated one from the Alexandria database", "space_group": "Amm2", "cell": {"a": 9.096, "b": 3.219, "c": 4.761}, "sites": [["Ti", "2a", 0, 0, 0], ["Ti", "4c", 0.2475, 0, 0.3938], ["Nb", "2b", 0.5, 0, 0.924]]}}, "values": {"formation_energy_eV_per_atom": 0.067, "energy_above_hull_meV_per_atom": 67, "cohesive_energy_eV_per_atom": 5.05, "band_gap_eV": 0.0, "states_at_fermi_level_per_eV_per_atom": 1.15, "unenhanced_sommerfeld_coefficient_mJ_per_K2_per_mol_of_atoms": 2.71, "density_g_per_cm3": 5.6, "volume_Å3_per_atom": 17.53, "magnetic_order": "antiferromagnetic", "kind_of_order_is_decided_in_this_method": true, "net_moment_μB_per_formula_unit": 0.0, "dimensions_of_bonding": 3, "is_polar": true, "nearest_neighbours_Å": {"Ti–Ti": 2.78, "Ti–Nb": 2.8}, "neighbours": {"Ti1": "12 Ti at 2.78 to 3.27 Å", "Ti2": "9 Ti at 2.78 to 3.27 Å and 4 Nb (2 at 2.80, 1 at 3.09 and 1 at 3.51 Å)", "Nb": "8 Ti (4 at 2.80, 2 at 3.09 and 2 at 3.51 Å) and 6 Nb (4 at 2.91 and 2 at 3.27 Å)"}, "lowest_mixture_of_other_formulas": [{"formula": "Ti", "share_of_atoms": 0.75}, {"formula": "Nb", "share_of_atoms": 0.25}], "energy_above_that_mixture_meV_per_atom": 67}, "measured": ["Measured on Ti0.75Nb0.25 (alloy): Sommerfeld coefficient 8.45 mJ/(K²·mol of atoms) (low-temperature specific heat).", "Measured on Ti0.75Nb0.25 (alloy): Sommerfeld coefficient 8.4 mJ/(K²·mol of atoms) (low-temperature specific heat).", "Measured on Ti75Nb25 (phase not stated): band gap 0 eV (a metal, no gap)."], "notes_on_the_results": {"notes": ["Started from a learned potential's guess instead, DFT relaxes the crystal into another form, which isn't clearly lower.", "Learned potentials relaxed some other structures of this formula and put them higher, and DFT didn't calculate them, so one may still be lower.", "DFT often gives a metal weak moments that the real one lacks, so this one's may not be real."]}, "run_times": {"relaxation_and_ground_state": ["The learned potential PET-MAD, first guess at the structure, which DFT may not use (4 atoms): 10 s on 4 vCPUs (AMD EPYC).", "r²SCAN single point, 27 runs: from 6 s (4 atoms, 484 k-points, light settings) to 45 s (8 atoms, 288 k-points, spin-polarised, light settings) on 4 vCPUs, summing to 10 min.", "r²SCAN single point, 6 runs (8 atoms, spin-polarised): from 6 s (288 k-points, light settings) to 29 s (1,500 k-points) on 16 vCPUs (AMD EPYC), summing to 77 s.", "r²SCAN relaxation, 5 runs: from 16 s (4 atoms, 512 k-points, spin-polarised, 6 steps) to 40 s (4 atoms, 3,000 k-points, 12 steps) on 16 vCPUs (AMD EPYC), summing to 2.2 min.", "r²SCAN relaxation, 3 runs (4 atoms): from 17 s (192 k-points, 7 steps) to 33 s (512 k-points, 9 steps) on 4 vCPUs, summing to 82 s.", "r²SCAN single point with band energies (8 atoms, 1,500 k-points, bands at 284 k-points, spin-polarised): 42 s on 16 vCPUs (Intel Xeon).", "Together these used 1.9 vCPU-hours."]}}